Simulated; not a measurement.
{"formula": "Mn3Au7", "space_group": "C2/m", "property": "electric field gradients and quadrupole couplings", "method": {"name": "r²SCAN", "program": "dft", "known_error": "These runs use the DFT code's usual PAW data, as the ground state did."}, "notes": ["The gradients are for atoms at rest. Vzz is the tensor's principal value of largest size. A coupling is the size of eQVzz/h, for the isotope's tabulated quadrupole moment Q (Stone, IAEA, INDC(NDS)-0833, 2021). A site's number counts its element's sites in the structure's order.", "Spin–orbit coupling is left out, which can move the gradients at and beside Au. In our tests it moved some heavy elements' by next to nothing, and Bi's in Bi₂Se₃ by over half.", "The gradients are those of the magnetic state, whose order, uneven filling of the orbitals or slight distortion can give a site a gradient or an asymmetry that the structure's symmetry forbids. Where it makes a site's atoms differ, the largest is given. An NQR line leaves out the hyperfine field of that order, which would split it.", "The remaining notes are on the crystal's structure and ground state.", "r²SCAN can give a metal moments that are too large, or that the real one lacks, and can choose the wrong order."], "caution": "Some of these results are doubtful; see the notes after them.", "values": {"sites": {"Mn1": {"Vzz_1e21_V_per_m2": -0.61, "asymmetry": 0.44, "isotope": "55Mn", "quadrupole_coupling_size_MHz": 4.86, "highest_NQR_line_MHz": 1.41}, "Mn2": {"Vzz_1e21_V_per_m2": 1.02, "asymmetry": 0.56, "isotope": "55Mn", "quadrupole_coupling_size_MHz": 8.13, "highest_NQR_line_MHz": 2.31}, "Au1": {"Vzz_1e21_V_per_m2": 7.03, "asymmetry": 0.26, "Vzz_axis": "at 48° to its shortest bond (to Mn)", "isotope": "197Au", "quadrupole_coupling_size_MHz": 92.9, "highest_NQR_line_MHz": 47.0}, "Au2": {"Vzz_1e21_V_per_m2": 2.85, "asymmetry": 0.81, "Vzz_axis": "at 57° to its shortest bond (to Mn)", "isotope": "197Au", "quadrupole_coupling_size_MHz": 37.7, "highest_NQR_line_MHz": 20.8}, "Au3": {"Vzz_1e21_V_per_m2": -5.52, "asymmetry": 0.02, "Vzz_axis": "at 56° to its shortest bond (to Mn)", "isotope": "197Au", "quadrupole_coupling_size_MHz": 73.0, "highest_NQR_line_MHz": 36.5}, "Au4": {"Vzz_1e21_V_per_m2": -4.4, "asymmetry": 0.47, "Vzz_axis": "at 46° to its shortest bond (to Au)", "isotope": "197Au", "quadrupole_coupling_size_MHz": 58.2, "highest_NQR_line_MHz": 30.1}}}, "structure": {"cell": {"a": 14.741, "b": 4.106, "c": 5.753, "beta": 103.84}, "sites": [["Mn", "2a", 0, 0, 0], ["Mn", "4i", 0.1992, 0, 0.6118], ["Au", "2c", 0, 0, 0.5], ["Au", "4i", 0.2019, 0, 0.1184], ["Au", "4i", 0.3955, 0, 0.6898], ["Au", "4i", 0.4019, 0, 0.1939]], "relaxed_in": "r²SCAN", "starting_structure": "a calculated one from the Alexandria database"}, "ground_state": {"method": "r²SCAN", "program": "dft", "energy_above_hull_meV_per_atom": 44, "magnetic_order": "antiferromagnetic"}, "notes_on_the_results": {"notes": ["At Au1, a coarser mesh of k-points changes the gradient by 5%.", "At Au2, a coarser mesh of k-points changes the gradient by 8%.", "At Au4, a coarser mesh of k-points changes the gradient by 6%.", "By Löwdin's projections in the DFT code, Au1's d orbitals hold 9.74 electrons, and dxy + dx²−y² − (dxz + dyz)/2 − dz² is 0.00, with z along the axis of Vzz; Au3's d orbitals hold 9.73 electrons, and dxy + dx²−y² − (dxz + dyz)/2 − dz² is 0.00, with z along the axis of Vzz; Au4's d orbitals hold 9.74 electrons, and dxy + dx²−y² − (dxz + dyz)/2 − dz² is −0.01, with z along the axis of Vzz. These counts move charge from anions to cations, so they compare only between sites with like neighbours, and to about 0.03 electron. A positive imbalance makes Vzz more positive, but uneven p orbitals, which aren't counted, often outweigh it.", "The gradient at Au1, Au2, Au3 and Au4 is less sure than the known error says. Those of linear gold(I) were 11 to 38% too small, and those of square-planar gold(III) up to 1.9 mm/s off, most of all where the measured one is near zero.", "At Mn1 and Mn2, a coarser mesh of k-points may change the gradient by up to a quarter, or by 0.04 × 10²¹ V/m² where it is small.", "Where the asymmetry is near 1, Vzz's sign and axis say little."]}, "run_times": {"this_property": ["r²SCAN single point with electric field gradients (20 atoms, 750 k-points, spin-polarised): 7.4 min on 16 vCPUs (Intel Xeon).", "r²SCAN single point with electric field gradients on a coarser k-mesh as a check (20 atoms, 288 k-points, spin-polarised): 2.4 min on 16 vCPUs (Intel Xeon).", "r²SCAN single point (20 atoms, 288 k-points, spin-polarised): 2.3 min on 16 vCPUs (Intel Xeon).", "Together these used 3.2 vCPU-hours."]}}